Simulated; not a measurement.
{"formula": "RbEuSb", "space_group": "P4/nmm", "property": "magnetocrystalline anisotropy and orbital moments", "method": {"name": "r²SCAN with spin–orbit coupling, in the projected form, by second variation, and then self-consistently", "program": "dft", "known_error": "On insulators of Gd and Eu in our tests, the results that passed our checks missed the measured anisotropy by up to 0.4 meV for each such atom. r²SCAN has no unique form for spins that can tilt. On 60 random magnets with small cells, in the DFT code but with older PAW data and coarser k-meshes, the spin–orbit part in its multicollinear form, which we trust less, differed from the projected form's by a median of 21%, and had the other sign for 6."}, "notes": ["These values belong to the calculated collinear order, which may well not be the real one, and another order would have others.", "A half-filled f shell has next to no orbital moment, so its own anisotropy is small. In our tests on gadolinium and on compounds of it and of europium, the results that passed our checks missed the measured anisotropy by up to 0.4 meV for each such atom in insulators, in r²SCAN, and by up to 1.8 in metals, in PBEsol. Semilocal functionals put europium's filled f levels too high, so where they come near the Fermi level the miss can be larger. In our tests on its compounds they mostly came so near that no result passed them.", "The anisotropy is for 0 K, and includes the dipolar energy. We haven't tested the orbital moments against measurements.", "The remaining notes are on the crystal's structure and ground state.", "r²SCAN can make the volume of a compound of divalent Eu 5% too small.", "r²SCAN puts europium's filled 4f states too high, so the real gap may be much wider than r²SCAN's.", "The ground state's two gaps alone don't show whether spin–orbit coupling has inverted the bands.", "With spin–orbit coupling a gap in r²SCAN+rVV10 is usually too narrow, unless the bands are inverted, so it needn't be nearer the real one than the gap without.", "r²SCAN+rVV10 can choose the wrong magnetic order, or give one to a crystal that really has none."], "caution": "Some of these results are doubtful; see the notes after them.", "values": {"anisotropy_constant_MJ_per_m3": 0.32, "anisotropy_energy_meV_per_magnetic_atom": 0.25, "easy_axis": "c", "direction_is_clear_of_the_known_error": false, "spin_magnetisation_T": 0.63, "orbital_moments_μB": {"spins along c": {"Eu": -0.077, "Sb": 0.004}, "spins along [110]": {"Eu": -0.057, "Sb": 0.005}}}, "structure": {"origin_choice": 2, "cell": {"a": 5.469, "c": 8.594}, "sites": [["Rb", "2c", 0.25, 0.25, 0.3689], ["Eu", "2a", 0.75, 0.25, 0], ["Sb", "2c", 0.25, 0.25, 0.7952]], "relaxed_in": "r²SCAN+rVV10", "starting_structure": "a calculated one from the Alexandria database"}, "ground_state": {"method": "r²SCAN+rVV10", "program": "dft", "energy_above_hull_meV_per_atom": 20, "magnetic_order": "ferromagnetic", "kind_of_order_is_decided_in_this_method": false}, "notes_on_the_results": {"notes": ["Spin–orbit coupling is added to the collinear state by second variation, and then self-consistently. In r²SCAN the spin moments within atomic spheres are Eu 6.92, Sb −0.07 μB. Without spin–orbit coupling, and on a rough k-mesh, the gap is about 0.3 eV. With the coupling, the narrowest in the self-consistent runs is 0.08 eV.", "The easy axis comes out as c. Spins at right angles to it, along [110], cost 0.254 meV per magnetic atom more, so K = 0.316 MJ/m³, to within about 0.006 from the k-points and their smearing. K is less than semilocal functionals can miss by for half-filled f shells, so which direction is easier isn't settled.", "In meV per magnetic atom, the energy along [110] less that along c is made of +0.41 from spin–orbit coupling in second variation, +0.03 from making it self-consistent and −0.19 from the dipolar fields between the atoms (without a sample's shape). Half the change in each element's spin–orbit energy is Rb −0.01, Eu +0.51, Sb −0.04. That splits what two elements cause together equally between them, and would add up to the first part if second order were exact.", "Orbital moments are means over a site's atoms, projected on orthogonalised (Löwdin) atomic orbitals, in second variation, and positive where parallel to the atom's spin.", "The anisotropy field 2|K|/M would be 1.25 T and the hardness 0.99, but no field, magnetic hardness or energy product is given as a value, since K's sign isn't settled.", "The dipolar part is summed over the spin density of the run without spin–orbit coupling. It leaves out each atom's field on itself, taking an atom to be all the points that lie nearest to it.", "In its projected form, r²SCAN sees the spin density only along the direction that is being tested, so a tilt of the spins away from that direction has no exchange field.", "The finest k-mesh has 512 points, with a smearing of 0.05 eV. The directions are compared by their free energies at that smearing. The PAW data and the cutoff, of 363 eV, are the defaults of the DFT code.", "The remaining notes are on the crystal's structure and ground state.", "The magnetic order is undecided, since the lowest states are too close to rank with confidence.", "The gap depends on the order: in r²SCAN+rVV10 and on the same k-points, another state, with opposed spins and no net moment, has a gap that is 0.11 eV wider."]}, "run_times": {"this_property": ["r²SCAN single point (6 atoms, 64 k-points, spin-polarised): 8 s on 8 vCPUs (Intel Xeon).", "NumPy and SciPy, dipolar sum over the spin density: 2 s on 8 vCPUs (Intel Xeon).", "r²SCAN single point with force-theorem magnetic anisotropy, continued from the converged state, 2 runs (6 atoms, 64 k-points, spin-polarised): 22 s and 43 s (512-point k-mesh for the non-self-consistent bands) on 8 vCPUs (Intel Xeon).", "r²SCAN+SOC single point, 2 runs (6 atoms, 512 k-points, non-collinear): 36 to 45 s each on 8 vCPUs (Intel Xeon).", "Together these used 21 vCPU-minutes."]}}